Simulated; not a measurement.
{"formula": "NaBa4Pu3O12", "space_group": "C2/m", "property": "band gap", "method": {"name": "HSE06, without phonons or spin–orbit coupling", "program": "dft", "known_error": "We have no test on such magnets, and in our tests on four magnetic dioxides of actinides HSE06 missed the measured gap by 0.3 eV on average."}, "notes": ["Whether the gap is direct is judged in the zone of the magnetic cell, which is twice as large as the crystal's primitive cell and folds its bands.", "Spin–orbit coupling, which is left out, splits a partly filled f shell, and may change this gap markedly.", "The remaining notes are on the crystal's structure and ground state.", "A partly filled 5f shell has several states in r²SCAN, and a calculation can end in one that is up to 0.1 eV per atom above the lowest, with another gap and another ranking of the magnetic orders. An order of the 5f electrons can distort a crystal far more here than it really does: in our tests it strained a cubic one by 3.5%.", "r²SCAN puts the filled 5f levels of plutonium too high and the empty ones too low, so the real gap may be much wider than r²SCAN's, as it was by 1.5 to 2 eV in our tests of three dioxides.", "r²SCAN can choose the wrong magnetic order, or give one to a crystal that really has none."], "caution": "The crystal's structure or ground state is in some doubt; see the notes after the results.", "structure": {"cell": {"a": 8.629, "b": 12.386, "c": 7.503, "beta": 125}, "sites": [["Na", "2a", 0, 0, 0], ["Ba", "2c", 0, 0, 0.5], ["Ba", "2d", 0, 0.5, 0.5], ["Ba", "4e", 0.25, 0.25, 0], ["Pu", "2b", 0, 0.5, 0], ["Pu", "4f", 0.25, 0.25, 0.5], ["O", "4h", 0, 0.2858, 0.5], ["O", "4i", 0.302, 0, 0.0556], ["O", "8j", 0.1045, 0.1381, 0.2703], ["O", "8j", 0.1614, 0.373, 0.2476]], "relaxed_in": "r²SCAN", "starting_structure": "a calculated one from the Alexandria database"}, "values": {"band_gap_eV": 2.74, "gap_type": "direct", "least_direct_gap_eV": 2.74, "band_gap_with_spin_orbit_eV": null}, "ground_state": {"method": "r²SCAN", "program": "dft", "energy_above_hull_meV_per_atom": 0, "band_gap_eV": 0.99, "band_gap_with_spin_orbit_eV": 0.96, "magnetic_order": "antiferromagnetic", "kind_of_order_is_decided_in_this_method": false}, "notes_on_the_results": {"notes": ["HSE06 with spin–orbit coupling isn't set up here for magnets. The change that the coupling makes in r²SCAN would leave a gap of 2.71 eV, but what it does to this partly filled shell there needn't hold in HSE06.", "The remaining notes are on the crystal's structure and ground state.", "The crystal's relaxation began in space group Im-3m with 20 atoms in the primitive cell, and didn't keep that symmetry.", "The ground state's moments on plutonium are the spins alone, without the orbital moments that spin–orbit coupling brings. The real moments on plutonium, and their order, may be quite different, or they may vanish.", "The magnetic order is undecided, since the lowest states are too close to rank with confidence.", "The gap depends on the order: in r²SCAN and on the same k-points, another state, with a net moment of 3.0 μB per formula unit, has a gap that is 0.09 eV narrower."]}, "run_times": {"this_property": ["HSE06 single point with band energies, 2 runs (40 atoms, 18 k-points, bands at 4 k-points, spin-polarised): 50 min to 1.7 h each on 32 vCPUs (Intel Xeon).", "PBEsol+U single point, 2 runs (40 atoms, 4 k-points, spin-polarised): 57 to 63 s each on 4 vCPUs (Intel Xeon).", "PBEsol+U search for the lowest filling of the orbitals (40 atoms, 4 k-points, spin-polarised, light settings): 16 min on 4 vCPUs (Intel Xeon).", "Together these used 84 vCPU-hours."]}}